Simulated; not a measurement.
{"series": "Capture at the levels of O_As–v_Ga in zinc-blende GaAs", "what_changes": "the charge", "about": "These values are gathered from the members' own records, and the series may have further members that aren't given here. A pair of members is compared in the methods that have both. The methods disagree on it if two put it in opposite orders, each by more than any stated margin, and it's otherwise too close to tell if one is within that margin. Signs are counted likewise. A percentage is null where the mean size is within the margin. Agreement between methods doesn't show that they're right.", "quantities": [{"quantity": "the level above the valence band, in eV", "methods_and_checks": ["DFT, in supercells of 120 to 224 sites, with the screened hybrid HSE06, r²SCAN with 1/ε∞ of exact exchange (DD-r²SCAN), the middle-range hybrid HISS and plain r²SCAN. Each has its own band edges and its own curves, along the line between the two charges' minima. A small v is a vacancy. HSE06's levels passed their lab check, missing 55 measured ones, mostly in Si, Ge and GaN, by 0.13 eV on average (10% of the gap), while HISS's and r²SCAN's failed it. HSE06's differences within a host missed by 0.14 eV, nearly their own mean size, its only three in oxides were about 0.4 eV too shallow, and no gate oxide or silicon nitride was checked."], "members": [{"member": "(0/-1)", "DD-r²SCAN": 0.22, "HISS": 0.37, "r²SCAN": 0.04}, {"member": "(-1/-2)", "HSE06": 0.49, "DD-r²SCAN": 0.52, "HISS": 0.7, "r²SCAN": 0.35}]}, {"quantity": "the mean of the two charges' relaxation energies, in eV", "methods_and_checks": ["DFT, in supercells of 120 to 224 sites, with the screened hybrid HSE06, r²SCAN with 1/ε∞ of exact exchange (DD-r²SCAN), the middle-range hybrid HISS and plain r²SCAN. Each has its own band edges and its own curves, along the line between the two charges' minima. A small v is a vacancy. These missed their lab check: 20 in HSE06, mostly in GaN, were too large by 0.17 eV on average (53% of their mean), as an offset and not a factor, though changes within a host were good to 28%."], "members": [{"member": "(0/-1)", "note": "HSE06's, DD-r²SCAN's and r²SCAN's rest on an extended curve."}, {"member": "(-1/-2)"}]}, {"quantity": "the classical barrier to capturing an electron, in eV, where the level is in the gap and the curves give one under 2.5", "methods_and_checks": ["DFT, in supercells of 120 to 224 sites, with the screened hybrid HSE06, r²SCAN with 1/ε∞ of exact exchange (DD-r²SCAN), the middle-range hybrid HISS and plain r²SCAN. Each has its own band edges and its own curves, along the line between the two charges' minima. A small v is a vacancy. These missed their lab check: half of 16 in HSE06 were 0.12 to 2.3 eV where the measured activation energy is under 0.09, so a high one doesn't show that the real capture is slow."], "members": [{"member": "(0/-1)", "note": "HSE06's, DD-r²SCAN's, HISS's and r²SCAN's rest on an extended curve."}, {"member": "(-1/-2)", "note": "HISS's rests on an extended curve."}]}, {"quantity": "the classical barrier to capturing a hole, in eV, where the level is in the gap and the curves give one under 2.5", "methods_and_checks": ["DFT, in supercells of 120 to 224 sites, with the screened hybrid HSE06, r²SCAN with 1/ε∞ of exact exchange (DD-r²SCAN), the middle-range hybrid HISS and plain r²SCAN. Each has its own band edges and its own curves, along the line between the two charges' minima. A small v is a vacancy. These missed their lab check: half of 16 in HSE06 were 0.12 to 2.3 eV where the measured activation energy is under 0.09, so a high one doesn't show that the real capture is slow."], "members": [{"member": "(0/-1)", "note": "HSE06's, DD-r²SCAN's, HISS's and r²SCAN's rest on an extended curve.", "HSE06": 0.0, "DD-r²SCAN": 0.01, "HISS": 0.05, "r²SCAN": 0.0}, {"member": "(-1/-2)", "note": "HSE06's is 0.3 to 0.4, by where the extension begins. r²SCAN's rests on an extended curve."}]}]}